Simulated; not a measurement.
{"formula": "MoBr3", "space_group": "Pmmn", "property": "relaxed structure and ground state", "method": {"name": "SCAN", "program": "VASP 6.6.1", "in_general": "The crystal is relaxed with density functional theory in VASP, a plane-wave PAW code, using SCAN, a meta-GGA functional, with spin. DFT starts from a learned potential's guess (PET-MAD or PET-OMat) where that lies near the starting structure, and from the starting structure too where the guess goes far. A few collinear magnetic orders are tried wherever a moment survives, and the relaxation keeps the starting symmetry unless such an order lowers it. All this is at 0 K, for perfectly ordered crystals, without zero-point energy, spin–orbit coupling, a Hubbard U or long-range dispersion forces. VASP gives the energies, forces and stresses, and our own optimiser moves the atoms and the cell, with the stress corrected for the finite cutoff."}, "caution": "Some of these results are doubtful; see the notes after them.", "structure": {"origin_choice": 2, "cell": {"a": 6.194, "b": 11.704, "c": 6.755}, "sites": [["Mo", "4f", 0.0042, 0.25, 0.2487], ["Br", "2a", 0.25, 0.25, 0.9389], ["Br", "2b", 0.25, 0.75, 0.4454], ["Br", "4e", 0.25, 0.0951, 0.404], ["Br", "4e", 0.25, 0.5972, 0.9047]], "relaxed_in": "SCAN", "starting_structure": "a measured one from the Crystallography Open Database", "before_relaxation": {"space_group": "Pmmn", "origin_choice": 2, "cell": {"a": 6.077, "b": 11.442, "c": 6.605}, "sites": [["Mo", "4f", 0.0135, 0.25, 0.2461], ["Br", "2a", 0.25, 0.25, 0.9273], ["Br", "2b", 0.25, 0.75, 0.4427], ["Br", "4e", 0.25, 0.0896, 0.4069], ["Br", "4e", 0.25, 0.5955, 0.9082]]}}, "values": {"volume_Å3_per_atom": 30.6, "density_g_per_cm3": 4.55, "formation_energy_eV_per_atom": -0.76, "band_gap_eV": 2.04, "least_direct_gap_eV": 2.04, "magnetic_order": "antiferromagnetic", "net_spin_moment_μB_per_formula_unit": 0.0, "largest_atomic_spin_moment_μB": 1.96}, "measured": ["Measured at 298 K: a = 6.077 Å, b = 11.442 Å and c = 6.605 Å (Merlino et al., Chemistry of Materials, 2004; COD 4000455). The relaxed volume is 6.6% larger. In the measured cell, the relaxed fractional coordinates put every atom within 0.08 Å of its measured place. One Mo atom's nearest Mo in the measured crystal lies at 2.87 Å, and in the relaxed one those two lie 3.04 Å apart. Either the calculation or the measurement may be at fault, since published coordinates are often much less sure than the cell."], "notes_on_the_results": {"notes": ["Relaxed MoBr₃: space group Pmmn, 16 atoms in the primitive cell, 30.60 Å³ per atom, 4.55 g/cm³", "Neighbours: Mo has 6 Br (3 at 2.59 and 3 at 2.60 Å) and 2 Mo at 3.04 and 3.15 Å [MoBr₆ octahedron]. Br1 has 2 Mo at 2.59 Å (72° apart). Br2 has 2 Mo at 2.60 Å (75° apart). Br3 has 2 Mo at 2.59 Å (72° apart). Br4 has 2 Mo at 2.60 Å (75° apart).", "The strongest bonds, judged by their lengths, form chains, and the shortest contact between those is Br–Br at 4.03 Å.", "DFT ends in this structure both from the starting structure and from a learned potential's guess.", "Formation energy: −0.760 eV per atom, from bcc Mo (space group Im-3m) and solid Br₂ (space group Cmce).", "Magnetism: antiferromagnetic, with no net moment. Spins are opposed in all of the Mo–Mo pairs at 3.04 Å and in all at 3.15 Å. The spins form alternating (110) layers, 2.8 Å apart. The moments within atomic spheres, whose radii are about 0.4 of each atom's shortest bond and so grow with it, are Mo ±1.96 μB.", "This is the lowest state found from 27 collinear starts. On one structure close to the final one, rougher runs with fewer k-points give the states these energies in meV per Mo, by the share of Mo–Mo pairs that are opposed: all at 3.04 Å, all at 3.15 Å, 2/3 at 6.76 Å, none at 7.41 Å, none at 7.42 Å and 2/3 at 7.44 Å, −219; this order (all at 3.04 Å, all at 3.15 Å, 2/3 at 6.76 Å, all at 7.41 Å, none at 7.42 Å and 1/3 at 7.44 Å), −219; all at 3.04 Å, all at 3.15 Å, 1/3 at 6.76 Å, all at 7.41 Å, half at 7.42 Å and 2/3 at 7.44 Å, −219; all at 3.04 Å, all at 3.15 Å, none at 6.76 Å, all at 7.41 Å, all at 7.42 Å and all at 7.44 Å, −219; parallel, 0. With each relaxed and with the full k-points, this state lies 143 meV per Mo below parallel spins. The order that is lowest in the list has no final run to set against this one, so the pattern of the opposed spins is in doubt. The list leaves out further states, from −125 up. In the list, the state at 0 is a metal.", "Band gap (SCAN): 2.04 eV, direct, at the zone-boundary point k = (0.5, 0.5, 0). The valence bands are as high at the zone-boundary point k = (0.5, 0, 0.5), to within 0.01 eV. Here k is in the reciprocal axes of the conventional cell."], "on_the_method": {"caveats": ["The order that is lowest in the list has no final run to set against this one, so the pattern of the opposed spins is in doubt."]}}, "run_times": {"this_calculation": ["VASP, SCAN single point, 36 runs (light settings): from 3.7 min (16 atoms, 24 k-points) to 22 min (32 atoms, 6 k-points, spin-polarised) on 4 vCPUs, summing to 5.4 h.", "VASP, SCAN single point, 33 runs: from 3.0 min (16 atoms, 36 k-points, spin-polarised, light settings) to 32 min (32 atoms, 18 k-points, spin-polarised, light settings) on 16 vCPUs, summing to 4.7 h.", "The learned potential PET-OMat, finite-difference Hessian to precondition DFT's relaxation, 29 runs: from 8 s to 19 s (both of those: 16 atoms) on 4 vCPUs, summing to 4.9 min.", "VASP, SCAN relaxation, 26 runs: from 7.1 min (16 atoms, 48 k-points, 3 steps) to 2.2 h (16 atoms, 18 k-points, spin-polarised, 6 steps) on 16 vCPUs, summing to 16 h.", "VASP, SCAN relaxation, 3 runs (32 atoms, spin-polarised): from 22 min (30 k-points, 3 steps) to 40 min (24 k-points, 4 steps) on 32 vCPUs, summing to 95 min.", "VASP, SCAN single point with band energies (16 atoms, 48 k-points, bands at 113 k-points, spin-polarised): 31 min on 16 vCPUs (AMD EPYC).", "Together these used 409 vCPU-hours."]}}